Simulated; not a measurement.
{"formula": "Ca2Fe2Co3C4", "space_group": "Fmmm", "property": "plasma frequency and Fermi velocity", "method": {"name": "r²SCAN", "program": "The DFT code and BoltzTraP2 26.3.1", "known_error": "In our tests on 28 metals, its plasma frequencies missed the measured ones by 13% in the median and were mostly too high, most of all in the magnets Fe and FeSn, at 1.7 and 2.6 times the measured."}, "notes": ["BoltzTraP2 interpolated the bands from 345 irreducible k-points. The sums over the Fermi surface are at 300 K, without spin–orbit coupling. The plasma frequency is Drude's, unscreened. All electrons are taken to have one mean free path λ, which isn't calculated. Correlations that make electrons heavier are left out.", "These are the figures of the magnetic order that is given, and can change much with that order.", "The remaining notes are on the crystal's structure and ground state.", "r²SCAN puts the magnetic metals Cr, Fe and Co too low in energy beside many of their compounds, so one that has been made can seem unstable, most of all where that element is among its competing phases.", "r²SCAN can give a metal moments that are too large, or that the real one lacks, and can choose the wrong order."], "structure": {"cell": {"a": 4.913, "b": 9.464, "c": 9.987}, "sites": [["Ca", "8i", 0, 0, 0.35], ["Fe", "8f", 0.25, 0.25, 0.25], ["Co", "4a", 0, 0, 0], ["Co", "8e", 0.25, 0.25, 0], ["C", "16m", 0, 0.1605, 0.1321]], "relaxed_in": "r²SCAN", "starting_structure": "a calculated one, made by putting other elements into a structure from the Materials Project or the Crystallography Open Database and relaxing it with the learned potential PET-OMat"}, "values": {"plasma_frequency_eV": 1.99, "rms_fermi_velocity_1e5_m_per_s": 3.21, "resistivity_times_mean_free_path_1e-16_ohm_m2": 41.7, "lowest_plasma_frequency_eV": 1.72, "highest_plasma_frequency_eV": 2.12, "resistivity_times_mean_free_path_along_best_axis_1e-16_ohm_m2": 35.8, "resistivity_times_mean_free_path_along_worst_axis_1e-16_ohm_m2": 54.4, "spin_polarisation_of_current_percent": 33}, "ground_state": {"method": "r²SCAN", "program": "dft", "energy_above_hull_meV_per_atom": 214, "magnetic_order": "ferrimagnetic"}, "notes_on_the_results": {"notes": ["The plasma frequency is 2.12 eV along a, 2.11 along b and 1.72 along c, with a root mean square of 1.99.", "The resistivity times λ is 35.8 × 10⁻¹⁶ Ω m² along b, 39.0 along a and 54.4 along c, with a harmonic mean of 41.7.", "The mean plasma frequency is 1.63 eV for the majority spin and 1.15 eV for the minority spin, which add in squares. In these sums the two spins have 0.10 and 0.06 states per eV and atom, with root-mean-square velocities of 3.31 and 3.02 × 10⁵ m/s. With one relaxation time, the current's spin polarisation is 33%, in favour of the majority spin."]}, "run_times": {"this_property": ["r²SCAN single point with band energies, 3 runs (11 atoms, 720 k-points, spin-polarised): from 19 s (bands at 115 k-points) to 35 s (bands at 345 k-points) on 16 vCPUs (AMD EPYC), summing to 84 s.", "BoltzTraP2, band interpolation and Boltzmann transport, 2 runs (11 atoms, 8 bands): 4 s (345 irreducible k-points) and 5 s (115 irreducible k-points) on 4 vCPUs (AMD EPYC).", "Together these used 23 vCPU-minutes."]}}